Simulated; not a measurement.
{"formula": "BiGeTe3", "space_group": "P-31m", "property": "refractive index and optical absorption", "method": {"name": "r²SCAN with spin–orbit coupling, by independent particles, with the shift that would give HSE06's gap without the coupling, and without excitons, local fields or phonons", "program": "dft"}, "notes": ["Optical spectrum by independent particles, in the DFT code with r²SCAN and spin–orbit coupling, on the structure that r²SCAN+rVV10 relaxed, without excitons, local fields or phonons. Each transition is smeared by 0.1 eV, which limits how well an onset is placed.", "The remaining notes are on the crystal's structure and ground state.", "Without spin–orbit coupling, the gap in r²SCAN+rVV10 of a compound of Pb, Bi or Po can be far wider than the real one, as it is in PbTe and Bi₂Te₃.", "With spin–orbit coupling a gap in r²SCAN+rVV10 is usually too narrow, so it needn't be nearer the real one than the gap without."], "caution": "Some of these results are doubtful; see the notes after them.", "values": {"refractive_index_at_589_nm": null, "onset_of_direct_absorption_at_1_per_μm_eV": null}, "structure": {"cell": {"a": 7.359, "c": 7.258}, "sites": [["Bi", "2c", "1/3", "2/3", 0], ["Ge", "2e", 0, 0, 0.1661], ["Te", "6k", 0.3349, 0, 0.277]], "relaxed_in": "r²SCAN+rVV10", "starting_structure": "a calculated one, made by putting other elements into a structure from the Materials Project or the Crystallography Open Database and relaxing it with the learned potential PET-OMat"}, "ground_state": {"method": "r²SCAN+rVV10", "program": "dft", "energy_above_hull_meV_per_atom": 0, "magnetic_order": "none"}, "notes_on_the_results": {"notes": ["Since the unshifted direct gap with the coupling is so narrow, none of the figures in these notes is given as a value.", "Every transition is moved up by 0.22 eV, which without the coupling would make the least direct gap 0.76 eV, as in HSE06. The coupling narrows r²SCAN's least direct gap by 0.54 eV, to 0.01 eV, which the shift makes 0.22 eV. The band gap is taken as 0.22 eV too, since the change in r²SCAN's would leave the one in HSE06 at 0.25 eV, above that direct gap.", "Averaged over polarisations, absorption reaches 1 per μm (10⁴ cm⁻¹) at 0.22 eV, which is at the band gap of 0.22 eV, and 10 per μm at 0.22 eV. At 589 nm (2.10 eV) it is 57 per μm.", "All polarisations reach 1 per μm together, at 0.22 eV.", "Up to 7 eV, the mean ε₂ has a peak of 20 at 2.0 eV.", "With the ions held, the mean permittivity is 538.87 in the static limit, for a long-wave index of 23.21 and a birefringence of 6.432. At 589 nm the mean refractive index is 3.55 (3.36 across c and 3.92 along c), with a birefringence of 0.555. That photon's energy lies above the direct gap, so the index there is the real part of a complex one, and can change fast with the wavelength. The mean index doesn't rise from 656 nm to 486, where it is 3.98 and 3.07, so it has no Abbe number.", "Sunlight (AM1.5G) offers 69.0 mA/cm² above the band gap of 0.22 eV, of which a film 500 nm thick on a mirror, with no reflection at its front, absorbs 69.0. With only the radiative loss of a perfect absorber with that gap, the film's efficiency would be 2.1%.", "Without the coupling, by the same functional and shift, absorption would reach 1 per μm at 1.19 eV, which is 0.44 eV above its band gap of 0.75 eV; the spread between polarisations would be 0.33 eV; at 589 nm the absorption would be 24 per μm and the index 5.10; the film's efficiency would be 19.7%.", "Local fields would lower the index and the absorption most for light polarised perpendicular to its layers. The shift exceeds the unshifted direct gap with the coupling, so the strength of the absorption near the edge is uncertain. With the coupling the unshifted direct gap is under 0.15 eV. In this sum one k-point at so narrow a gap stands for its whole cell of the mesh, or is missed, so the absorption near the edge and the permittivity can be out several times over."], "on_the_method": {"known_error": "Our tests don't cover a spectrum that fails its checks."}}, "run_times": {"this_property": ["r²SCAN single point, 2 runs (10 atoms): 6 s (36 k-points) and 9 s (5×5×5 k-mesh) on 4 vCPUs (AMD EPYC).", "r²SCAN single point with band energies (10 atoms, 81 k-points, bands at 66 k-points): 9 s on 16 vCPUs (AMD EPYC).", "r²SCAN single point with band energies, 2 runs (10 atoms, 81 k-points): 10 s (bands at 22 k-points) and 10 s (bands at 21 k-points) on 4 vCPUs (AMD EPYC).", "HSE06 single point with band energies (10 atoms, 4×4×4 k-mesh, bands at 1 k-point): 37 s on 16 vCPUs (AMD EPYC).", "r²SCAN+SOC single point with band energies (10 atoms, 4×4×4 k-mesh, with a search for the band edges over many further k-points): 12 s on 16 vCPUs (AMD EPYC).", "r²SCAN+SOC ground state and band symmetries (10 atoms, 4×4×4 k-mesh): 43 s on 16 vCPUs (AMD EPYC).", "r²SCAN+SOC single point with independent-particle optics (10 atoms, 96 k-points, 2,592-point k-mesh for the optics, 118 empty bands): 17 min on 32 vCPUs (AMD EPYC).", "r²SCAN single point with independent-particle optics (10 atoms, 96 k-points, 2,592-point k-mesh for the optics, 59 empty bands): 2.2 min on 16 vCPUs (AMD EPYC).", "r²SCAN single point with independent-particle optics (10 atoms, 5×5×5 k-mesh, 59 empty bands): 6.4 min on 4 vCPUs (AMD EPYC).", "Together these used 10 vCPU-hours."]}}